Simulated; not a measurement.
{"formula": "Rh3PdB2", "space_group": "Pm", "property": "electric field gradients and quadrupole couplings", "method": {"name": "r²SCAN", "program": "our DFT code", "known_error": "In our tests on 74 crystals, 83 quadrupole couplings of various elements lay typically 10% from the measured ones, and within 25% four times in five, though small ones can be far off."}, "notes": ["The gradients are for atoms at rest. Vzz is the tensor's principal value of largest size. A coupling is the size of eQVzz/h, for the isotope's tabulated quadrupole moment Q (Stone, IAEA, INDC(NDS)-0833, 2021). A site's number counts its element's sites in the structure's order.", "The gradient at Pd is what is left of large parts that cancel. In our repeats of gradients over 0.3 × 10²¹ V/m² that passed our other checks, our DFT code's and VASP's sizes differed by over a quarter at 3 of 36 sites of Pd and 12 of 55 of Pt."], "caution": "Some of these results are doubtful; see the notes after them.", "structure": {"cell": {"a": 4.637, "b": 3.159, "c": 4.959, "beta": 91.78}, "sites": [["Rh", "1a", 0, 0, 0], ["Rh", "1a", 0.2466, 0, 0.5135], ["Rh", "1b", 0.498, 0.5, 0.0234], ["Pd", "1b", 0.7519, 0.5, 0.5207], ["B", "1a", 0.6001, 0, 0.7832], ["B", "1b", 0.1205, 0.5, 0.2567]], "relaxed_in": "r²SCAN", "starting_structure": "a calculated one from the Open Quantum Materials Database"}, "values": {"sites": {"Rh1": {"Vzz_1e21_V_per_m2": -2.56, "asymmetry": 0.86}, "Rh2": {"Vzz_1e21_V_per_m2": 1.5, "asymmetry": 0.32}, "Rh3": {"Vzz_1e21_V_per_m2": -2.42, "asymmetry": 0.73}, "Pd": {"Vzz_1e21_V_per_m2": -4.15, "asymmetry": 0.49, "isotope": "105Pd", "quadrupole_coupling_size_MHz": 66.2, "highest_NQR_line_MHz": 19.0}, "B1": {"Vzz_1e21_V_per_m2": 0.56, "asymmetry": 0.11, "Vzz_axis": "at 56° to its shortest bond (to Rh)", "isotope": "11B", "quadrupole_coupling_size_MHz": 0.551, "highest_NQR_line_MHz": 0.276}, "B2": {"Vzz_1e21_V_per_m2": 0.62, "asymmetry": 0.57, "Vzz_axis": "along a", "isotope": "11B", "quadrupole_coupling_size_MHz": 0.605, "highest_NQR_line_MHz": 0.318}}}, "ground_state": {"method": "r²SCAN", "program": "our DFT code", "energy_above_hull_meV_per_atom": 32, "magnetic_order": "none"}, "notes_on_the_results": {"notes": ["By Löwdin's projections, B1's p orbital along the axis of Vzz holds 0.80 electrons, and the two across it 0.85 each on average; B2's p orbital along the axis of Vzz holds 0.81 electrons, and the two across it 0.85 each on average. These counts move charge from anions to cations, so they compare only between sites with like neighbours, and to about 0.03 electron. In our tests an imbalance of under 0.2 electron followed the gradient poorly.", "At Rh1, Rh2, Rh3 and Pd, a coarser mesh of k-points may change the gradient by up to a quarter, or by 0.04 × 10²¹ V/m² where it is small.", "Where the asymmetry is near 1, Vzz's sign and axis say little."]}, "run_times": {"this_property": ["Our DFT code, r²SCAN single point with electric field gradients, 2 runs (6 atoms): 20 s (2,520 k-points) and 37 s (5,304 k-points) on 16 vCPUs (AMD EPYC).", "Our DFT code, r²SCAN single point (6 atoms, 1,200 k-points): 50 s on 4 vCPUs (AMD EPYC).", "Together these used 19 vCPU-minutes."]}}